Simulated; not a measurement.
{"formula": "K2CeSb2S6", "space_group": "C2/m", "property": "Bader charges", "method": {"name": "r²SCAN+rVV10, with Bader's analysis of the density", "program": "our DFT code", "known_error": "In our tests on over 100 crystals, our DFT code's and VASP's mean charges of an element differed by 0.01 e in the median, and by about 0.3 e at most, in perchlorates, where our DFT code's match a calculation with all the electrons."}, "notes": ["A Bader charge is not an oxidation state: in a salt it's usually smaller, and in an alloy it also counts how the atoms share the space.", "Our own script averages the atoms' charges, and gives any maximum of the density on a bond between two like atoms of a non-metal or metalloid to those atoms.", "The values leave out spin–orbit coupling.", "The remaining notes are on the crystal's structure and ground state.", "r²SCAN leaves the 4f electron of trivalent Ce at the Fermi level, which can make an insulator a metal. A partly filled 4f shell has several states in r²SCAN, and a calculation can end in one that is up to 0.1 eV per atom above the lowest.", "Without spin–orbit coupling, a narrow gap in r²SCAN+rVV10 of a compound of Sb, Te, Hg or Tl can be too wide as well as too narrow."], "caution": "The crystal's structure or ground state is in some doubt; see the notes after the results.", "structure": {"cell": {"a": 6.944, "b": 12.079, "c": 7.748, "beta": 107.91}, "sites": [["K", "4g", 0, 0.168, 0], ["Ce", "2c", 0, 0, 0.5], ["Sb", "4h", 0, 0.3313, 0.5], ["S", "4i", 0.2592, 0, 0.2999], ["S", "8j", 0.2324, 0.168, 0.6993]], "relaxed_in": "r²SCAN+rVV10", "starting_structure": "a calculated one from the Alexandria database"}, "values": {"mean_charges_e": {"K": 0.82, "Ce": 1.94, "Sb": 1.32, "S": -1.04}, "mean_basin_volumes_Å3": {"K": 22.0, "Ce": 18.7, "Sb": 20.2, "S": 32.8}}, "ground_state": {"method": "r²SCAN+rVV10", "program": "our DFT code", "energy_above_hull_meV_per_atom": 59, "magnetic_order": "none"}, "notes_on_the_results": {"notes": ["The basins leave out 3% of the cell, where the density is under 0.001 electrons per bohr³.", "The remaining notes are on the crystal's structure and ground state.", "Its Ce comes out tetravalent, with no moment, which is doubtful in a compound without N, O, F or Cl: in our tests Ce was trivalent in all 30 such compounds that had a gap and a measured structure, though most of their formulas ask for that. So the real crystal, if it exists, may have moments on Ce, and then a narrower gap or none, whatever the method's usual error."]}, "run_times": {"this_property": ["Our DFT code, r²SCAN+rVV10 single point with Bader charges (11 atoms, 135 k-points): 34 s on 16 vCPUs (Intel Xeon)."]}}